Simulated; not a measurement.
{"formula": "Li4Be3(PO4)3Cl", "space_group": "P-43n", "property": "infrared spectrum", "method": {"name": "r²SCAN, from the harmonic vibrations at Γ and the Born charges", "program": "dft", "known_error": "In our tests of r²SCAN on 200 measured infrared and Raman lines of 41 crystals, half of the frequencies were within 1.6% and nine in ten within 7%, soft ones worst, but no intensity was compared with a measurement."}, "notes": ["By symmetry, the optical modes are 4A1 + 10E, seen in Raman spectra alone; 18T2, seen in both Raman and infrared spectra; and 6A2 + 17T1, seen in neither.", "Only a few kinds of bond are examined in naming a mode's motion, so it may also stretch others.", "The lines are at their harmonic, transverse frequencies. Stability away from Γ wasn't calculated. Intensities are areas, averaged over directions and for a mole of the formula as it's written. A relative one has the largest as 100, and is null where symmetry forbids the line. Only the main shares of the kinetic energy are given.", "The remaining notes are on the crystal's structure and ground state.", "The gap in r²SCAN is typically 20 to 30% too narrow, by our tests."], "structure": {"cell": {"a": 8.013}, "sites": [["Li", "8e", 0.1745, 0.1745, 0.1745], ["Be", "6c", 0.25, 0.5, 0], ["P", "6d", 0.25, 0, 0.5], ["O", "24i", 0.085, 0.3649, 0.6434], ["Cl", "2a", 0, 0, 0]], "relaxed_in": "r²SCAN", "starting_structure": "a measured one from the Crystallography Open Database"}, "values": {"infrared_active_lines": 18, "strongest_line_cm-1": 1034, "its_intensity_km_per_mol": 5146, "total_intensity_km_per_mol": 15499, "highest_polar_longitudinal_frequency_cm-1": 1157, "lines": [{"frequency_cm-1": 115, "symmetry": "T1", "relative_intensity": null, "raman_active": false, "kinetic_energy": "Cl 87%"}, {"frequency_cm-1": 132, "symmetry": "T2", "relative_intensity": 0, "raman_active": true, "kinetic_energy": "Cl 78%"}, {"frequency_cm-1": 150, "symmetry": "T2", "relative_intensity": 0, "raman_active": true, "kinetic_energy": "O 64%, P 24%"}, {"frequency_cm-1": 166, "symmetry": "T1", "relative_intensity": null, "raman_active": false, "kinetic_energy": "O 68%, P 24%"}, {"frequency_cm-1": 181, "symmetry": "T2", "relative_intensity": 1, "raman_active": true, "kinetic_energy": "O 86%"}, {"frequency_cm-1": 182, "symmetry": "T1", "relative_intensity": null, "raman_active": false, "kinetic_energy": "O 81%"}, {"frequency_cm-1": 221, "symmetry": "E", "relative_intensity": null, "raman_active": true, "kinetic_energy": "O 72%, P 19%"}, {"frequency_cm-1": 238, "symmetry": "T1", "relative_intensity": null, "raman_active": false, "kinetic_energy": "O 56%, P 30%"}, {"frequency_cm-1": 243, "symmetry": "T2", "relative_intensity": 0, "raman_active": true, "kinetic_energy": "O 50%, P 29%, Li 16%"}, {"frequency_cm-1": 256, "symmetry": "A2", "relative_intensity": null, "raman_active": false, "kinetic_energy": "O 47%, P 43%"}, {"frequency_cm-1": 260, "symmetry": "T1", "relative_intensity": null, "raman_active": false, "kinetic_energy": "O 74%, Li 18%"}, {"frequency_cm-1": 295, "symmetry": "A1", "relative_intensity": null, "raman_active": true, "kinetic_energy": "O 78%, Li 22%"}, {"frequency_cm-1": 310, "symmetry": "T1", "relative_intensity": null, "raman_active": false, "kinetic_energy": "O 57%, Li 38%"}, {"frequency_cm-1": 312, "symmetry": "E", "relative_intensity": null, "raman_active": true, "kinetic_energy": "O 79%"}, {"frequency_cm-1": 314, "symmetry": "T2", "relative_intensity": 9, "raman_active": true, "kinetic_energy": "O 69%, Li 26%"}, {"frequency_cm-1": 326, "symmetry": "T2", "relative_intensity": 3, "raman_active": true, "kinetic_energy": "Li 85%"}, {"frequency_cm-1": 345, "symmetry": "T1", "relative_intensity": null, "raman_active": false, "kinetic_energy": "O 68%, Li 25%"}, {"frequency_cm-1": 360, "symmetry": "T1", "relative_intensity": null, "raman_active": false, "kinetic_energy": "Li 69%, O 21%"}, {"frequency_cm-1": 363, "symmetry": "E", "relative_intensity": null, "raman_active": true, "kinetic_energy": "Li 91%"}, {"frequency_cm-1": 386, "symmetry": "A2", "relative_intensity": null, "raman_active": false, "kinetic_energy": "Li 54%, O 35%"}, {"frequency_cm-1": 390, "symmetry": "T2", "relative_intensity": 23, "raman_active": true, "kinetic_energy": "Li 69%, O 21%"}, {"frequency_cm-1": 392, "symmetry": "T2", "relative_intensity": 1, "raman_active": true, "kinetic_energy": "Li 61%, O 29%"}, {"frequency_cm-1": 402, "symmetry": "T1", "relative_intensity": null, "raman_active": false, "kinetic_energy": "Li 56%, O 30%"}, {"frequency_cm-1": 402, "symmetry": "E", "relative_intensity": null, "raman_active": true, "kinetic_energy": "Li 77%, O 22%"}, {"frequency_cm-1": 402, "symmetry": "A1", "relative_intensity": null, "raman_active": true, "kinetic_energy": "Li 72%, O 28%"}, {"frequency_cm-1": 452, "symmetry": "T1", "relative_intensity": null, "raman_active": false, "kinetic_energy": "O 48%, Li 46%"}, {"frequency_cm-1": 461, "symmetry": "A2", "relative_intensity": null, "raman_active": false, "kinetic_energy": "O 48%, Li 42%"}, {"frequency_cm-1": 474, "symmetry": "T2", "relative_intensity": 0, "raman_active": true, "kinetic_energy": "O 67%"}, {"frequency_cm-1": 506, "symmetry": "E", "relative_intensity": null, "raman_active": true, "kinetic_energy": "O 76%"}, {"frequency_cm-1": 520, "symmetry": "T2", "relative_intensity": 0, "raman_active": true, "kinetic_energy": "O 57%, Be 22%"}, {"frequency_cm-1": 546, "symmetry": "E", "relative_intensity": null, "raman_active": true, "kinetic_energy": "O 84%"}, {"frequency_cm-1": 547, "symmetry": "T1", "relative_intensity": null, "raman_active": false, "kinetic_energy": "O 48%, Be 26%"}, {"frequency_cm-1": 551, "symmetry": "A1", "relative_intensity": null, "raman_active": true, "kinetic_energy": "O 95%"}, {"frequency_cm-1": 553, "symmetry": "T2", "relative_intensity": 49, "raman_active": true, "kinetic_energy": "O 57%, Be 25%, P 17%"}, {"frequency_cm-1": 579, "symmetry": "T2", "relative_intensity": 0, "raman_active": true, "kinetic_energy": "O 66%, P 19%"}, {"frequency_cm-1": 611, "symmetry": "A2", "relative_intensity": null, "raman_active": false, "kinetic_energy": "O 91%"}, {"frequency_cm-1": 619, "symmetry": "E", "relative_intensity": null, "raman_active": true, "kinetic_energy": "O 88%"}, {"frequency_cm-1": 651, "symmetry": "T1", "relative_intensity": null, "raman_active": false, "kinetic_energy": "O 68%, P 21%"}, {"frequency_cm-1": 743, "symmetry": "T2", "relative_intensity": 64, "raman_active": true, "kinetic_energy": "Be 77%, O 19%", "motion": "stretches Be–O"}, {"frequency_cm-1": 752, "symmetry": "E", "relative_intensity": null, "raman_active": true, "kinetic_energy": "Be 68%, O 26%", "motion": "stretches Be–O"}, {"frequency_cm-1": 767, "symmetry": "T1", "relative_intensity": null, "raman_active": false, "kinetic_energy": "Be 59%, O 36%", "motion": "stretches Be–O"}, {"frequency_cm-1": 775, "symmetry": "A2", "relative_intensity": null, "raman_active": false, "kinetic_energy": "Be 72%, O 25%", "motion": "stretches Be–O"}, {"frequency_cm-1": 789, "symmetry": "T2", "relative_intensity": 2, "raman_active": true, "kinetic_energy": "Be 59%, O 33%", "motion": "stretches Be–O"}, {"frequency_cm-1": 808, "symmetry": "T1", "relative_intensity": null, "raman_active": false, "kinetic_energy": "Be 57%, O 39%", "motion": "stretches Be–O"}, {"frequency_cm-1": 809, "symmetry": "T2", "relative_intensity": 10, "raman_active": true, "kinetic_energy": "Be 58%, O 36%", "motion": "stretches Be–O"}, {"frequency_cm-1": 1004, "symmetry": "A1", "relative_intensity": null, "raman_active": true, "kinetic_energy": "O 100%", "motion": "stretches P–O"}, {"frequency_cm-1": 1030, "symmetry": "T1", "relative_intensity": null, "raman_active": false, "kinetic_energy": "O 82%", "motion": "stretches P–O and Be–O"}, {"frequency_cm-1": 1034, "symmetry": "T2", "relative_intensity": 100, "raman_active": true, "kinetic_energy": "O 61%, P 39%", "motion": "stretches P–O"}, {"frequency_cm-1": 1035, "symmetry": "E", "relative_intensity": null, "raman_active": true, "kinetic_energy": "O 84%", "motion": "stretches P–O and Be–O"}, {"frequency_cm-1": 1051, "symmetry": "T2", "relative_intensity": 25, "raman_active": true, "kinetic_energy": "O 56%, P 43%", "motion": "stretches P–O"}, {"frequency_cm-1": 1055, "symmetry": "A2", "relative_intensity": null, "raman_active": false, "kinetic_energy": "O 52%, P 45%", "motion": "stretches P–O"}, {"frequency_cm-1": 1071, "symmetry": "T2", "relative_intensity": 11, "raman_active": true, "kinetic_energy": "O 57%, P 42%", "motion": "stretches P–O"}, {"frequency_cm-1": 1075, "symmetry": "T1", "relative_intensity": null, "raman_active": false, "kinetic_energy": "O 61%, P 35%", "motion": "stretches P–O"}, {"frequency_cm-1": 1133, "symmetry": "E", "relative_intensity": null, "raman_active": true, "kinetic_energy": "O 60%, P 39%", "motion": "stretches P–O"}, {"frequency_cm-1": 1158, "symmetry": "T1", "relative_intensity": null, "raman_active": false, "kinetic_energy": "O 59%, P 39%", "motion": "stretches P–O"}]}, "ground_state": {"method": "r²SCAN", "program": "dft", "energy_above_hull_meV_per_atom": 0, "magnetic_order": "none"}, "notes_on_the_results": {"notes": ["The Born charges, as means over directions and each element's atoms, are 1.06 for Li, 1.95 for Be, 3.41 for P, −1.61 for O and −0.98 for Cl. A line's dipole needn't follow from the mean Born charges, since their principal values run from −2.43 to −1.06 for O. A flat surface's strongest phonon polariton, at which the permittivity is −1, lies at 1120 cm⁻¹."]}, "run_times": {"this_property": ["r²SCAN DFPT Γ-point phonons, permittivity and Born charges with their ground state (46 atoms, 3×3×3 k-mesh, further k-points of its own for the field's response): 65 s on 16 vCPUs (AMD EPYC)."]}}